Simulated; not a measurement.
{"formula": "Fe2Pd3Au3", "space_group": "Pmmm", "property": "plasma frequency and Fermi velocity", "method": {"name": "r²SCAN", "program": "The DFT code and BoltzTraP2 26.3.1", "known_error": "In our tests on 28 metals, its plasma frequencies missed the measured ones by 13% in the median and were mostly too high, most of all in the magnets Fe and FeSn, at 1.7 and 2.6 times the measured."}, "notes": ["BoltzTraP2 interpolated the bands from 978 irreducible k-points. The sums over the Fermi surface are at 300 K, without spin–orbit coupling. The plasma frequency is Drude's, unscreened. All electrons are taken to have one mean free path λ, which isn't calculated. Correlations that make electrons heavier are left out.", "These are the figures of the magnetic order that is given, and can change much with that order.", "The remaining notes are on the crystal's structure and ground state.", "r²SCAN puts the magnetic metals Cr, Fe and Co too low in energy beside many of their compounds, so one that has been made can seem unstable, most of all where that element is among its competing phases.", "r²SCAN can give a metal moments that are too large, or that the real one lacks, and can choose the wrong order."], "values": {"plasma_frequency_eV": 3.04, "rms_fermi_velocity_1e5_m_per_s": 3.86, "resistivity_times_mean_free_path_1e-16_ohm_m2": 22.9, "lowest_plasma_frequency_eV": 2.15, "highest_plasma_frequency_eV": 3.5, "resistivity_times_mean_free_path_along_best_axis_1e-16_ohm_m2": 16.8, "resistivity_times_mean_free_path_along_worst_axis_1e-16_ohm_m2": 50.0}, "structure": {"cell": {"a": 3.992, "b": 3.993, "c": 7.72}, "sites": [["Fe", "2q", 0, 0, 0.2405], ["Pd", "1b", 0.5, 0, 0], ["Pd", "1e", 0, 0.5, 0], ["Pd", "1g", 0, 0.5, 0.5], ["Au", "1d", 0.5, 0, 0.5], ["Au", "2t", 0.5, 0.5, 0.2463]], "relaxed_in": "r²SCAN", "starting_structure": "a calculated one from the Materials Project"}, "ground_state": {"method": "r²SCAN", "program": "dft", "energy_above_hull_meV_per_atom": 34, "magnetic_order": "antiferromagnetic"}, "notes_on_the_results": {"notes": ["The plasma frequency is 3.50 eV along a, 3.31 along c and 2.15 along b, with a root mean square of 3.04. On their own k-mesh, these sums have 0.37 states per eV and atom at the Fermi level.", "The resistivity times λ is 16.8 × 10⁻¹⁶ Ω m² along a, 19.3 along c and 50.0 along b, with a harmonic mean of 22.9."]}, "run_times": {"this_property": ["r²SCAN single point with band energies, 10 runs (16 atoms, 360 k-points, spin-polarised): from 36 s (bands at 63 k-points) to 2.0 min (bands at 320 k-points) on 16 vCPUs, summing to 14 min.", "BoltzTraP2, band interpolation and Boltzmann transport, 4 runs (16 atoms): from 5 s (18 bands, 63 irreducible k-points) to 10 s (20 bands, 978 irreducible k-points) on 4 vCPUs (AMD EPYC), summing to 29 s.", "Together these used 3.7 vCPU-hours."]}}